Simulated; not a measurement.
{"formula": "MnCoAl12", "space_group": "Amm2", "property": "electric field gradients and quadrupole couplings", "method": {"name": "r²SCAN", "program": "dft", "known_error": "In our tests on 74 crystals, none a known magnet or with a U, 83 quadrupole couplings lay typically 10% from the measured ones, but small ones can be far off, and in four salts with nearly degenerate d orbitals Fe's Mössbauer splittings were mostly 1.6 to 3 times too large."}, "notes": ["The gradients are for atoms at rest. Vzz is the tensor's principal value of largest size. A coupling is the size of eQVzz/h, for the isotope's tabulated quadrupole moment Q (Stone, IAEA, INDC(NDS)-0833, 2021). A site's number counts its element's sites in the structure's order.", "The gradients are those of the magnetic state, whose order, uneven filling of the orbitals or slight distortion can give a site a gradient or an asymmetry that the structure's symmetry forbids. Where it makes a site's atoms differ, the largest is given. An NQR line leaves out the hyperfine field of that order, which would split it.", "The remaining notes are on the crystal's structure and ground state.", "r²SCAN puts the magnetic metals Cr, Fe and Co too low in energy beside many of their compounds, so one that has been made can seem unstable, most of all where that element is among its competing phases.", "r²SCAN can give a metal moments that are too large, or that the real one lacks, and can choose the wrong order."], "caution": "Some of these results are doubtful; see the notes after them.", "values": {"sites": {"Mn": {"Vzz_1e21_V_per_m2": -1.41, "asymmetry": 0.77, "isotope": "55Mn", "quadrupole_coupling_size_MHz": 11.2, "highest_NQR_line_MHz": 3.09}, "Co": {"Vzz_1e21_V_per_m2": 1.53, "asymmetry": 0.91, "isotope": "59Co", "quadrupole_coupling_size_MHz": 15.6, "highest_NQR_line_MHz": 3.04}, "Al1": {"Vzz_1e21_V_per_m2": -2.91, "asymmetry": 0.09, "Vzz_axis": "towards a neighbouring Mn", "isotope": "27Al", "quadrupole_coupling_size_MHz": 10.3, "highest_NQR_line_MHz": 3.09}, "Al2": {"Vzz_1e21_V_per_m2": -2.24, "asymmetry": 0.77, "Vzz_axis": "along its bonds to Al and Co", "isotope": "27Al", "quadrupole_coupling_size_MHz": 7.92, "highest_NQR_line_MHz": 2.18}, "Al3": {"Vzz_1e21_V_per_m2": -3.77, "asymmetry": 0.36, "Vzz_axis": "at 16° to its shortest bond (to Mn)", "isotope": "27Al", "quadrupole_coupling_size_MHz": 13.4, "highest_NQR_line_MHz": 3.92}, "Al4": {"Vzz_1e21_V_per_m2": -2.48, "asymmetry": 0.13, "Vzz_axis": "at 16° to its shortest bond (to Co)", "isotope": "27Al", "quadrupole_coupling_size_MHz": 8.79, "highest_NQR_line_MHz": 2.63}, "Al5": {"Vzz_1e21_V_per_m2": 2.2, "asymmetry": 0.61, "Vzz_axis": "along c", "isotope": "27Al", "quadrupole_coupling_size_MHz": 7.79, "highest_NQR_line_MHz": 2.2}}}, "structure": {"cell": {"a": 8.694, "b": 7.412, "c": 6.443}, "sites": [["Mn", "2a", 0, 0, 0], ["Co", "2b", 0.5, 0, 0.0728], ["Al", "4c", 0.1512, 0, 0.6813], ["Al", "4c", 0.3476, 0, 0.3867], ["Al", "4d", 0, 0.1811, 0.3291], ["Al", "4e", 0.5, 0.1824, 0.7432], ["Al", "8f", 0.252, 0.1772, 0.0322]], "relaxed_in": "r²SCAN", "starting_structure": "a guess, made by putting other elements into another crystal's structure, and relaxing or resizing it with learned potentials"}, "ground_state": {"method": "r²SCAN", "program": "dft", "energy_above_hull_meV_per_atom": 27, "magnetic_order": "antiferromagnetic"}, "notes_on_the_results": {"notes": ["By Löwdin's projections, Al1's p orbital along the axis of Vzz holds 0.79 electrons, and the two across it 0.67 each on average; Al3's p orbital along the axis of Vzz holds 0.82 electrons, and the two across it 0.61 each on average; Al4's p orbital along the axis of Vzz holds 0.80 electrons, and the two across it 0.64 each on average. These counts move charge from anions to cations, so they compare only between sites with like neighbours, and to about 0.03 electron. In our tests such counts followed large changes of a gradient, but not always those of about 10%.", "At Mn and Co, a coarser mesh of k-points may change the gradient by up to a quarter, or by 0.04 × 10²¹ V/m² where it is small.", "Where the asymmetry is near 1, Vzz's sign and axis say little."]}, "run_times": {"this_property": ["r²SCAN single point with electric field gradients, 2 runs (28 atoms, spin-polarised): 44 s (144 k-points) and 86 s (240 k-points) on 16 vCPUs (AMD EPYC).", "r²SCAN single point (28 atoms, 240 k-points, spin-polarised): 2.3 min on 16 vCPUs (AMD EPYC).", "Together these used 71 vCPU-minutes."]}}